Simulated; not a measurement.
{"property": "core-level binding energies and their shifts (XPS)", "surface": "amorphous SiO₂ with 4.1 Si–CH₃ per nm²", "species": "APTES ((3-aminopropyl)triethoxysilane), adsorbed whole. No atom of it is within bonding distance of the surface. It donates 1 hydrogen bond.", "structure_from": "r²SCAN+rVV10 in our DFT code relaxed it, after a search with a learned potential. It's the lowest structure found in which the adsorbate stays whole, and its reactions, which may lead lower, weren't searched for. In that functional it lies at -0.88 eV from the clean slab and the free adsorbate.", "series": ["Core levels after adsorption of APTES on the metals, nitrides and oxides that meet in selective deposition, changing the surface", "Core levels after adsorption of APTES on amorphous SiO₂, changing how the surface is ended"], "slab": "The slab was cut from a glass that the learned potential PET-MAD-S 1.6 quenched from the melt, and that r²SCAN+rVV10 relaxed to zero stress. Its lower part is held, and the cut bonds there are capped with H or OH. That potential chose which silanols to condense, and annealed the top, and r²SCAN+rVV10 then chose among several forms. CH₃ took the place of every silanol's OH, and one Si bears two. Here its cell has 57 O, 30 Si, 47 H, 15 C and N in all, on 1.45 nm², which makes 0.69 of the added species per nm². This is one patch of 1.5 nm² of one glass, whose sites differ from each other and from other patches'. It has strained small rings, and hollows about 5 Å deep. Its CH₃ are crowded, so taking one off can also release strain.", "definition": "A binding energy is the energy that takes one electron out of that atom's core shell, with the other electrons relaxed and the nuclei held, as in the main line of an X-ray photoelectron spectrum (XPS). It counts from the clean face's vacuum level, with the substrate's own lines held where they are on the clean face, as spectra are aligned in practice. A measured spectrum counts from the sample's Fermi level, and so lies several eV lower, so it's the distances between the lines here, the substrate's included, that compare with one. A shift is this line less the other, so that a positive one is a higher binding energy. Its initial-state part is the change in the depth of the shell's Kohn–Sham level without a hole, and its final-state part is the rest, which is negative where the hole is better screened. Satellites, multiplets and vibrations are left out.", "method": "Plane-wave PAW DFT in VASP 6.6.1, in r²SCAN, HSE06 and PBEsol, all on that one structure, with a cutoff of 450 eV, real-space projectors, Gaussian smearing of 0.05 eV, the Γ point, and the Coulomb kernel cut off across the vacuum. The PAW files are O, Si_GW, H, C and N_GW. Each energy is the difference of two self-consistent total energies, with and without the hole (ΔSCF). The hole is spherical and has no spin, and the rest of the core is frozen. The runs have no spin. The electron leaves the slab. Our own classical correction turns the thin slab, with a hole in every cell, into a thick solid with one hole. It treats the hole as a charge in a layered dielectric (after Komsa and Pasquarello, Phys. Rev. Lett. 110, 095505, 2013), whose permittivity is the slab's own answer to a field in r²SCAN. With a hole the bands' fillings are held, with few or no empty bands, so VASP's warnings of too few bands and of their order are expected. The energy is minimised until a step gains under 3 meV, or for at most 16 steps (twice, if those still gain over 30), in PBEsol from the ground state's orbitals, and then in each other functional from the last one's. That aims at the state which grows out of the ground state, though where the hole pulls an empty level down, electrons can drift into it. Charges are Bader's, from critic2, and count the hole's own. They're only a rough guide to a shift, since a hole makes its atom's basin swell, and the border between two atoms of one element moves easily. So a species' gain of Bader electrons overstates what the hole draws from the slab, most of all where its atom is bonded to the surface. A bond here is a distance within about 0.4 Å of the sum of two covalent radii.", "scale": "The calculation gives only differences, so each functional is made to match one measured line of each element, which no shift depends on: Si 2p3/2 at 107.1 eV in SiH4 gas (our estimate from the 107.3 eV that Ozaki et al., 2016 give for Si 2p, which we take for the doublet's centre); O 1s at 539.9 eV in H2O gas (as given by Ozaki et al., 2016); N 1s at 405.52 eV in NH3 gas (as given by Jana and Herbert, 2023); C 1s at 290.84 eV in CH4 gas (as given by Wang and Chong, 2025).", "known_errors": "Our lab check was on OH, water and small molecules on oxides, half of them on TiO₂. r²SCAN missed 14 measured shifts between two lines of one element in one sample by 0.30 eV on average, or 11% of their mean size (HSE06 by 0.31 eV and PBEsol by 0.29 eV), and by 1.1 at most, and had the right sign in 14 of the 14 of 0.2 eV or more. It missed 4 distances between lines of unlike elements by 0.34 eV on average, or 0.16% (HSE06 by 0.26 eV and PBEsol by 0.53 eV), and by 0.5 at most. That met our own marks. It had no case like this one, with such a species on this sort of substrate, so these values' errors may be larger. On the molecules by which we chose the PAW files, r²SCAN's shifts differed on average from those of all-electron PySCF, whose whole core relaxes, by 0.18 eV for Si (7%; 6 molecules; 0.11 eV in the final-state part alone), 0.03 eV for O (2%; 8 molecules; 0.05 eV in the final-state part alone), 0.04 eV for N (1%; 8 molecules; 0.02 eV in the final-state part alone) and 0.05 eV for C (1%; 10 molecules; 0.03 eV in the final-state part alone). In tests on a few insulators and semiconductors, a line moved by 0.03 eV on average and 0.16 at most with the holes twice as far apart, at the same coverage (21 holes, in PBEsol); by 0.03 eV on average and 0.10 at most with a thicker slab (9 holes, in PBEsol); by 0.01 eV on average and 0.08 at most with a finer k-mesh (15 holes, in PBEsol); by 0.03 eV on average and 0.13 at most with a cutoff of 600 eV and exact projectors (9 holes, in r²SCAN). Between our thin slabs of one compound, the distance of the substrate's own lines from each other varies by up to about 0.4 eV (0.7 in SrTiO₃). No shift of a surface species from a free molecule was checked against measurements, and such a one also has the error of the face's vacuum level. The lines are for this coverage, and include the field of the species in the other cells. In three PBEsol tests outside metals, a quarter of the coverage moved a line by 0.14 to 0.37 eV, or 14 to 27% of the species' change to the vacuum level. A line also depends on its structure: bonds 0.02 Å shorter moved one molecule's Hf 4f by 0.22 eV.", "substrate": {"about": "Its own lines are of a hole on one atom near the clean slab's middle, which is only 5 Å under its outermost atoms, moved by their initial-state shifts to the mean of that element's atoms there.", "binding_energy_eV": {"Si 2p3/2": {"r²SCAN": 108.09, "HSE06": 108.1, "PBEsol": 107.83}, "O 1s": {"r²SCAN": 537.34, "HSE06": 537.28, "PBEsol": 537.31}}, "standard_deviation_of_those_atoms'_levels_in_r²SCAN_eV": {"Si": 0.22, "O": 0.18}, "electronic_permittivity_in_the_slab's_middle_in_r²SCAN": 2.3, "change_of_the_vacuum_level_from_the_clean_face's_in_r²SCAN_eV": -0.23}, "lines": [{"line": "Si 2p3/2", "atom": "Si1", "which_is": "Si in APTES (which has no bond to the surface), bonded to 3 O and C", "atoms_like_it_with_itself": 1, "bond_lengths_ang": {"O": [1.63, 1.64, 1.64], "C": [1.85]}, "height_over_the_clean_face's_outermost_heavy_atom_ang": 1.0, "binding_energy_eV": {"r²SCAN": 106.41, "HSE06": 106.45, "PBEsol": 106.26}, "shifts": [{"from": "the substrate's own line", "eV": {"r²SCAN": -1.68, "HSE06": -1.66, "PBEsol": -1.57}, "initial-state_part_in_r²SCAN_eV": -1.51, "final-state_part_in_r²SCAN_eV": -0.17}, {"from": "free APTES's Si bonded to 3 O and C", "eV": {"r²SCAN": -0.43, "HSE06": -0.43, "PBEsol": -0.48}, "initial-state_part_in_r²SCAN_eV": 0.2, "final-state_part_in_r²SCAN_eV": -0.63}], "in_r²SCAN": {"bader_charge_without_and_with_the_hole_e": [3.09, 2.91], "species'_gain_of_bader_electrons_with_the_hole": 0.06, "correction_for_the_hole's_images_already_included_eV": 2.51}}, {"line": "O 1s", "atom": "O2", "which_is": "O in APTES (which has no bond to the surface), bonded to C and Si", "atoms_like_it_with_itself": 3, "bond_lengths_ang": {"C": [1.42], "Si": [1.63]}, "height_over_the_clean_face's_outermost_heavy_atom_ang": 2.0, "binding_energy_eV": {"r²SCAN": 536.94, "HSE06": 536.92, "PBEsol": 537.0}, "shifts": [{"from": "the substrate's own line", "eV": {"r²SCAN": -0.4, "HSE06": -0.36, "PBEsol": -0.3}, "initial-state_part_in_r²SCAN_eV": -0.47, "final-state_part_in_r²SCAN_eV": 0.07}, {"from": "free APTES's O bonded to C and Si", "eV": {"r²SCAN": -0.37, "HSE06": -0.37, "PBEsol": -0.4}, "initial-state_part_in_r²SCAN_eV": 0.22, "final-state_part_in_r²SCAN_eV": -0.59}], "in_r²SCAN": {"bader_charge_without_and_with_the_hole_e": [-1.4, -0.79], "species'_gain_of_bader_electrons_with_the_hole": 0.05, "range_of_the_like_atoms'_initial-state_shifts_from_this_one_eV": [-0.04, 0.03], "correction_for_the_hole's_images_already_included_eV": 2.6}}, {"line": "N 1s", "atom": "N3", "which_is": "N in APTES (which has no bond to the surface), bonded to 2 H and C", "atoms_like_it_with_itself": 1, "bond_lengths_ang": {"H": [1.01, 1.01], "C": [1.46]}, "hydrogen_bonds": ["donated to O, 2.21 Å from the H"], "height_over_the_clean_face's_outermost_heavy_atom_ang": -0.5, "binding_energy_eV": {"r²SCAN": 403.35, "HSE06": 403.36, "PBEsol": 403.33}, "shifts": [{"from": "free APTES's N bonded to 2 H and C", "eV": {"r²SCAN": -1.21, "HSE06": -1.21, "PBEsol": -1.27}, "initial-state_part_in_r²SCAN_eV": -0.31, "final-state_part_in_r²SCAN_eV": -0.9}], "in_r²SCAN": {"bader_charge_without_and_with_the_hole_e": [-1.17, -1.17], "species'_gain_of_bader_electrons_with_the_hole": 0.08, "correction_for_the_hole's_images_already_included_eV": 2.35}}, {"line": "C 1s", "atom": "C4", "which_is": "C in APTES (which has no bond to the surface), bonded to 2 H, C and Si", "atoms_like_it_with_itself": 1, "bond_lengths_ang": {"H": [1.09, 1.1], "C": [1.54], "Si": [1.85]}, "height_over_the_clean_face's_outermost_heavy_atom_ang": -0.7, "binding_energy_eV": {"r²SCAN": 288.81, "HSE06": 288.86, "PBEsol": 288.87}, "shifts": [{"from": "free APTES's C bonded to 2 H, C and Si", "eV": {"r²SCAN": -0.65, "HSE06": -0.65, "PBEsol": -0.69}, "initial-state_part_in_r²SCAN_eV": 0.12, "final-state_part_in_r²SCAN_eV": -0.77}], "in_r²SCAN": {"bader_charge_without_and_with_the_hole_e": [-0.73, -1.39], "species'_gain_of_bader_electrons_with_the_hole": 0.06, "correction_for_the_hole's_images_already_included_eV": 2.39}}, {"line": "C 1s", "atom": "C5", "which_is": "C in APTES (which has no bond to the surface), bonded to 2 H, N and C", "atoms_like_it_with_itself": 1, "bond_lengths_ang": {"H": [1.09, 1.1], "N": [1.46], "C": [1.53]}, "height_over_the_clean_face's_outermost_heavy_atom_ang": -0.6, "binding_energy_eV": {"r²SCAN": 289.95, "HSE06": 289.97, "PBEsol": 289.92}, "shifts": [{"from": "free APTES's C bonded to 2 H, N and C", "eV": {"r²SCAN": -0.99, "HSE06": -1.01, "PBEsol": -1.05}, "initial-state_part_in_r²SCAN_eV": -0.17, "final-state_part_in_r²SCAN_eV": -0.82}], "in_r²SCAN": {"bader_charge_without_and_with_the_hole_e": [0.44, -0.74], "species'_gain_of_bader_electrons_with_the_hole": 0.06, "correction_for_the_hole's_images_already_included_eV": 2.37}}, {"line": "C 1s", "atom": "C6", "which_is": "C in APTES (which has no bond to the surface), bonded to 2 H, O and C", "atoms_like_it_with_itself": 3, "bond_lengths_ang": {"H": [1.1, 1.1], "O": [1.42], "C": [1.51]}, "height_over_the_clean_face's_outermost_heavy_atom_ang": 3.1, "binding_energy_eV": {"r²SCAN": 291.58, "HSE06": 291.63, "PBEsol": 291.52}, "shifts": [{"from": "free APTES's C bonded to 2 H, O and C", "eV": {"r²SCAN": -0.3, "HSE06": -0.29, "PBEsol": -0.35}, "initial-state_part_in_r²SCAN_eV": 0.24, "final-state_part_in_r²SCAN_eV": -0.54}], "in_r²SCAN": {"bader_charge_without_and_with_the_hole_e": [0.52, -0.55], "species'_gain_of_bader_electrons_with_the_hole": 0.04, "range_of_the_like_atoms'_initial-state_shifts_from_this_one_eV": [-0.2, 0.12], "correction_for_the_hole's_images_already_included_eV": 2.68}}, {"line": "C 1s", "atom": "C7", "which_is": "C in APTES (which has no bond to the surface), bonded to 2 H and 2 C", "atoms_like_it_with_itself": 1, "bond_lengths_ang": {"H": [1.09, 1.1], "C": [1.53, 1.54]}, "height_over_the_clean_face's_outermost_heavy_atom_ang": -0.9, "binding_energy_eV": {"r²SCAN": 289.23, "HSE06": 289.26, "PBEsol": 289.24}, "shifts": [{"from": "free APTES's C bonded to 2 H and 2 C", "eV": {"r²SCAN": -0.95, "HSE06": -0.96, "PBEsol": -1.01}, "initial-state_part_in_r²SCAN_eV": -0.11, "final-state_part_in_r²SCAN_eV": -0.84}], "in_r²SCAN": {"bader_charge_without_and_with_the_hole_e": [0.05, -1.05], "species'_gain_of_bader_electrons_with_the_hole": 0.06, "correction_for_the_hole's_images_already_included_eV": 2.36}}, {"line": "C 1s", "atom": "C8", "which_is": "C in APTES (which has no bond to the surface), bonded to 3 H and C", "atoms_like_it_with_itself": 1, "bond_lengths_ang": {"H": [1.09, 1.09, 1.09], "C": [1.51]}, "height_over_the_clean_face's_outermost_heavy_atom_ang": 1.5, "binding_energy_eV": {"r²SCAN": 289.61, "HSE06": 289.62, "PBEsol": 289.59}, "shifts": [{"from": "free APTES's C bonded to 3 H and C", "eV": {"PBEsol": -0.76}, "initial-state_part_in_r²SCAN_eV": -0.08, "final-state_part_in_r²SCAN_eV": -0.63}], "in_r²SCAN": {"bader_charge_without_and_with_the_hole_e": [0.0, -1.14], "species'_gain_of_bader_electrons_with_the_hole": 0.05, "correction_for_the_hole's_images_already_included_eV": 2.52}}, {"line": "C 1s", "atom": "C9", "which_is": "C in APTES (which has no bond to the surface), bonded to 3 H and C", "atoms_like_it_with_itself": 2, "bond_lengths_ang": {"H": [1.09, 1.09, 1.09], "C": [1.51]}, "height_over_the_clean_face's_outermost_heavy_atom_ang": 3.5, "binding_energy_eV": {"r²SCAN": 290.13, "HSE06": 290.15, "PBEsol": 290.1}, "shifts": [{"from": "free APTES's C bonded to 3 H and C", "eV": {"r²SCAN": -0.2, "HSE06": -0.19, "PBEsol": -0.24}, "initial-state_part_in_r²SCAN_eV": 0.28, "final-state_part_in_r²SCAN_eV": -0.48}], "in_r²SCAN": {"bader_charge_without_and_with_the_hole_e": [0.0, -1.1], "species'_gain_of_bader_electrons_with_the_hole": 0.04, "range_of_the_like_atoms'_initial-state_shifts_from_this_one_eV": [0.0, 0.06], "correction_for_the_hole's_images_already_included_eV": 2.73}}], "agreement_of_the_functionals": {"shifts_whose_sign_they_agree_on": 11, "shifts_whose_sign_they_disagree_on": 0, "their_mean_span": "0.06 eV, or 9% of the shifts' mean size"}, "clean_face's_top_atoms'_binding_energies_in_r²SCAN_eV": ["C bonded to 3 H and Si, 0.7 Å deep: 289.31", "Si bonded to 3 O and C, 1.6 Å deep: 107.43", "O bonded to 2 Si, 1.6 Å deep: 537.11", "Si bonded to 2 O and 2 C, 1.8 Å deep: 106.66", "Si bonded to 4 O, 2.1 Å deep: 108.08"], "structure": {"about": "In Å, with z along the outward normal. The atoms with lines are numbered, and the rest of the species and the slab's nearest atoms follow.", "cell_ang": [[12.048, 0.0, 0.0], [-0.184, 12.041, 0.0], [0.0, 0.0, 26.0]], "atoms": ["Si1 0.00 0.00 0.00", "O2 -1.13 -0.73 0.94", "N3 -0.88 -4.36 -1.57", "C4 -0.14 -0.58 -1.75", "C5 -1.13 -2.92 -1.59", "C6 -1.77 -0.18 2.08", "C7 0.09 -2.08 -1.95", "C8 0.24 3.93 0.43", "C9 -2.86 -1.12 2.52", "O 1.52 -0.41 0.47", "C 1.98 -0.26 1.81", "C 1.84 -1.57 2.57", "O -0.26 1.60 0.21", "C 0.66 2.62 -0.19", "H -0.37 -4.62 -2.40", "H -0.27 -4.59 -0.80", "H -1.93 -2.72 -2.32", "H -1.52 -2.62 -0.61", "H 0.93 -2.42 -1.34", "H 0.36 -2.29 -2.99", "H -1.14 -0.31 -2.12", "H 0.56 0.01 -2.35", "H -1.03 -0.05 2.89", "H -2.17 0.81 1.85", "H -2.45 -2.11 2.76", "H -3.59 -1.25 1.72", "H -3.38 -0.73 3.40", "H 1.42 0.54 2.32", "H 3.02 0.05 1.76", "H 2.22 -1.46 3.59", "H 2.41 -2.35 2.07", "H 0.80 -1.88 2.61", "H 1.68 2.35 0.11", "H 0.65 2.71 -1.29", "H -0.76 4.21 0.10", "H 0.93 4.73 0.13", "H 0.25 3.85 1.52", "H 2.95 -2.03 -0.90", "O -0.50 -5.81 -4.26", "H 2.84 -0.07 -2.03", "H -3.22 -4.77 -1.54", "H -2.89 0.50 -0.59", "H -3.53 -0.92 -1.44", "H -4.57 0.02 -0.36", "O -1.35 -10.25 -3.67", "H 3.23 1.65 -1.89", "H 3.88 0.49 -0.72", "O 1.23 -6.77 -2.53", "O -1.04 -7.88 -2.62", "O -1.65 -12.88 -4.79", "Si 0.07 -7.16 -3.55", "H 3.64 -3.49 -0.22", "C -3.77 0.09 -1.10", "C 3.79 -2.72 -0.98", "Si -2.13 -11.31 -4.65", "H -4.45 -3.64 -0.96", "O -1.51 -3.47 -5.25", "O 2.69 -4.72 -2.53", "C -4.29 -4.62 -1.40", "Si -1.48 -5.11 -5.35", "C 3.63 0.64 -1.77"]}, "run_times": ["the ground state of a slab in VASP, in PBEsol and then r²SCAN and then HSE06, with its answer to a field (150 atoms): 1,662 s on 16 vCPUs (AMD EPYC).", "a core hole of a slab in VASP, in PBEsol and then r²SCAN and then HSE06, 9 runs (150 atoms): 594 to 1,044 s each on 16 vCPUs (AMD EPYC, Intel Xeon)."]}